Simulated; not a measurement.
{"formula": "BaRhRuO6", "space_group": "P312", "property": "electric field gradients and quadrupole couplings", "method": {"name": "r²SCAN", "program": "dft", "known_error": "In our tests on 74 crystals, none a known magnet or with a U, 83 quadrupole couplings lay typically 10% from the measured ones, but small ones can be far off, and in four salts with nearly degenerate d orbitals Fe's Mössbauer splittings were mostly 1.6 to 3 times too large."}, "notes": ["The gradients are for atoms at rest. Vzz is the tensor's principal value of largest size. A coupling is the size of eQVzz/h, for the isotope's tabulated quadrupole moment Q (Stone, IAEA, INDC(NDS)-0833, 2021).", "The gradients are those of the magnetic state, whose order, uneven filling of the orbitals or slight distortion can give a site a gradient or an asymmetry that the structure's symmetry forbids. Where it makes a site's atoms differ, the largest is given. An NQR line leaves out the hyperfine field of that order, which would split it.", "The remaining notes are on the crystal's structure and ground state.", "The ground state leaves out spin–orbit coupling, which is strong on Rh and Ru, and can change or remove the moments, and with them the order and any gap.", "r²SCAN can choose the wrong magnetic order, or give one to a crystal that really has none."], "caution": "The crystal's structure or ground state is in some doubt; see the notes after the results.", "structure": {"cell": {"a": 5.246, "c": 5.595}, "sites": [["Ba", "1a", 0, 0, 0], ["Rh", "1d", "1/3", "2/3", 0.5], ["Ru", "1f", "2/3", "1/3", 0.5], ["O", "6l", 0.3936, 0.0052, 0.3091]], "relaxed_in": "r²SCAN", "starting_structure": "a calculated one from the Alexandria database"}, "values": {"sites": {"Ba": {"Vzz_1e21_V_per_m2": -4.9, "asymmetry": 0.0, "isotope": "137Ba", "quadrupole_coupling_size_MHz": 28.0, "highest_NQR_line_MHz": 14.0}, "Rh": {"Vzz_1e21_V_per_m2": -10.2, "asymmetry": 0.0}, "Ru": {"Vzz_1e21_V_per_m2": 0.86, "asymmetry": 0.0, "isotope": "101Ru", "quadrupole_coupling_size_MHz": 9.6, "highest_NQR_line_MHz": 2.88}, "O": {"Vzz_1e21_V_per_m2": -5.39, "asymmetry": 0.7, "Vzz_axis": "at 70° to its shortest bond (to Ru)", "isotope": "17O", "quadrupole_coupling_size_MHz": 3.34, "highest_NQR_line_MHz": 0.928}}}, "ground_state": {"method": "r²SCAN", "program": "dft", "energy_above_hull_meV_per_atom": 21, "magnetic_order": "antiferromagnetic"}, "notes_on_the_results": {"notes": ["By Löwdin's projections, O's p orbital along the axis of Vzz holds 1.70 electrons, and the two across it 1.56 each on average. These counts move charge from anions to cations, so they compare only between sites with like neighbours, and to about 0.03 electron. In our tests an imbalance of under 0.2 electron followed the gradient poorly.", "The remaining notes are on the crystal's structure and ground state.", "Without a U, the gap in r²SCAN of a compound with moments on an open d shell can be several times too narrow."]}, "run_times": {"this_property": ["r²SCAN single point with electric field gradients (18 atoms, 500 k-points, spin-polarised): 56 s on 16 vCPUs (AMD EPYC).", "r²SCAN single point (18 atoms, 500 k-points, spin-polarised): 60 s on 16 vCPUs (AMD EPYC).", "Together these used 31 vCPU-minutes."]}}